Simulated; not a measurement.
{"formula": "MgCd4Te5", "space_group": "I-4m2", "property": "point defect", "of": {"defect": "F on Te's site", "site": ["Te", "4f", 0, 0.5, 0.0484]}, "method": {"name": "HSE06 supercell at one k-point, with the atoms held where r²SCAN+rVV10 left them after a search in PBEsol, and corrected for its size", "program": "VASP 6.6.1, with our DFT code for the band gap and the permittivities, and pydefect 0.10.1 for the correction", "known_error": "Twenty donors' levels were 0.13 eV from measured ones on average, but the eight deeper than 0.1 eV were 0.3 off and the worst 1.2."}, "notes": ["Charges from +1 to −1 were calculated, in a supercell of 50 atoms whose images lie 10.3 Å apart. There, at one mean-value k-point, away from Γ, VASP relaxed 13 defect structures with PBEsol, and then, with r²SCAN+rVV10, the best at each charge that the defect held. A relaxation stops, often at its first step in the second functional, once it is predicted to gain under 4 meV more in the first or 8 meV in the second, and that gain is counted. One that runs out of steps may have up to 50 meV left. The size correction (after Kumagai and Oba) uses a static permittivity of 9.6 to 9.7 by axis. Of three sites it is on the one that is lowest at a charge of +1, by 1.51 and 1.76 eV in PBEsol. Its other charges were started only there, and on another site its levels may differ.", "Only the nearest neighbours are listed, so longer bonds may be left out.", "The remaining notes are on the crystal's structure and ground state.", "The gap in r²SCAN+rVV10 is typically 20 to 30% too narrow, by our tests.", "With spin–orbit coupling a gap in r²SCAN+rVV10 is usually too narrow, so it needn't be nearer the real one than the gap without."], "values": {"host_band_gap_eV": 1.86, "stable_charges": [1, -1], "transition_levels": [{"charges": "+1/-1", "above_valence_band_eV": 1.55, "below_conduction_band_eV": 0.31}]}, "structure": {"cell": {"a": 4.602, "c": 32.477}, "sites": [["Mg", "2a", 0, 0, 0], ["Cd", "4e", 0, 0, 0.1997], ["Cd", "4e", 0, 0, 0.4009], ["Te", "2c", 0, 0.5, 0.25], ["Te", "4f", 0, 0.5, 0.0484], ["Te", "4f", 0, 0.5, 0.6494]], "relaxed_in": "r²SCAN+rVV10", "starting_structure": "a calculated one, made by putting other elements into a structure from the Materials Project or the Crystallography Open Database and relaxing it with the learned potential PET-OMat"}, "ground_state": {"method": "r²SCAN+rVV10", "program": "our DFT code", "energy_above_hull_meV_per_atom": 1, "magnetic_order": "none"}, "notes_on_the_results": {"notes": ["VASP then ran HSE06 on three of the defect's structures and on the perfect cell, with the atoms held. Those are the states that were stable in r²SCAN or might become so, and the hybrid hasn't tested any other charge. The valence-band top is the perfect cell's highest level, moved by r²SCAN's step from its k-point to the true top, and the gap of 1.9 eV is HSE06's by our DFT code. These values leave out spin–orbit coupling, which narrows the ground state's gap by 0.25 eV.", "As the Fermi level rises through the gap, the defect's charge goes from +1 to −1. (+1/−1) lies 1.55 eV above the valence-band top and 0.31 eV below the conduction-band bottom. It takes more than one electron at once (negative U), and there the charge 0 lies 0.29 eV higher by a hydrogen-like estimate.", "Counting from the valence-band top, the study from r²SCAN+rVV10's energies, in the same gap, has (+1/−1) at 1.34 eV.", "At a charge of +1, it has 2 Mg at 1.92 Å, where Te had 2 Mg at 2.79 Å and 2 Cd at 2.83 Å (of which 2 Cd are now 4.22 to 4.42 Å away), and lies 1.1 Å off the site, and 2 Cd atoms have moved 0.7 to 0.8 Å away from the defect's site. At a charge of −1, it has 2 Mg at 1.91 Å, where Te had 2 Mg at 2.79 Å and 2 Cd at 2.83 Å (of which 2 Cd are now 3.30 to 3.48 Å away), and lies 1.4 Å off the site, and one Cd atom has moved 1.1 Å towards the defect's site."]}, "run_times": {"this_property": ["Our DFT code, r²SCAN single point, 2 runs (10 atoms): 7 s (25 k-points) and 15 s (128 k-points) on 4 vCPUs (Intel Xeon Platinum 8488C).", "Our DFT code, r²SCAN single point with band energies, 3 runs (10 atoms): from 10 s (25 k-points, bands at 3 k-points) to 24 s (25 k-points, bands at 49 k-points) on 4 vCPUs, summing to 45 s.", "Our DFT code, HSE06 single point (10 atoms, 25 k-points): 37 s on 16 vCPUs (AMD EPYC).", "Our DFT code, r²SCAN DFPT Γ-point phonons, permittivity and Born charges with their ground state (10 atoms, 49 k-points, 200-point k-mesh for the density and further k-points of its own for the field's response): 3.2 min on 4 vCPUs (AMD EPYC 9R45).", "pydefect, finite-size charge corrections, 18 runs: 2 to 4 s each on 4 vCPUs, summing to 50 s.", "Its runs, timed or not, include those on the perfect crystal, and the semilocal search for the defect's structures."]}}